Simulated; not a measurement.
{"formula": "TmZn", "space_group": "Pm-3m", "property": "relaxed structure and ground state", "method": {"name": "vdW-DF2", "program": "VASP 6.6.1", "in_general": "The crystal is relaxed with density functional theory in VASP, a plane-wave PAW code, using vdW-DF2, a nonlocal van der Waals functional, with spin. DFT starts from a learned potential's guess (PET-MAD or PET-OMat) where that lies near the starting structure, and from the starting structure too where the guess goes far. A few collinear magnetic orders are tried wherever a moment survives, and the relaxation keeps the starting symmetry unless such an order lowers it. All this is at 0 K, for perfectly ordered crystals, without zero-point energy, spin–orbit coupling or a Hubbard U. VASP gives the energies, forces and stresses, and our own optimiser moves the atoms and the cell, with the stress corrected for the finite cutoff.", "caveats": ["Holding 4f in the core can leave false steps in formation energy against La and Lu, which keep it in the valence. We haven't measured them in vdW-DF2. A frozen 4f shell overstates the lanthanides' contraction. In our r²SCAN tests against measured cells, insulators' volumes were typically 2% too large with Pr or Nd and 1 to 2% too small with Dy to Tm, against 0.5% too large with Y, La or Lu.", "Our PAW files hold the 4f electrons of Tm in the core, as those of a trivalent ion, so its 4f moments and levels are left out unless a method treats that shell by name."]}, "notes": ["Tm is calculated as trivalent, with its 4f electrons held in the core, so their moment and levels are left out.", "Holding 4f in the core can leave false steps in formation energy against La and Lu, which keep it in the valence. We haven't measured them in vdW-DF2. A frozen 4f shell overstates the lanthanides' contraction. In our r²SCAN tests against measured cells, insulators' volumes were typically 2% too large with Pr or Nd and 1 to 2% too small with Dy to Tm, against 0.5% too large with Y, La or Lu."], "structure": {"cell": {"a": 3.595}, "sites": [["Tm", "1a", 0, 0, 0], ["Zn", "1b", 0.5, 0.5, 0.5]], "relaxed_in": "vdW-DF2", "starting_structure": "a measured one from the Crystallography Open Database", "before_relaxation": {"space_group": "Pm-3m", "cell": {"a": 3.514}, "sites": [["Tm", "1a", 0, 0, 0], ["Zn", "1b", 0.5, 0.5, 0.5]]}}, "values": {"volume_Å3_per_atom": 23.23, "density_g_per_cm3": 8.38, "formation_energy_eV_per_atom": -0.357, "band_gap_eV": 0.0, "magnetic_order_without_4f_moments": "none"}, "measured": ["Measured at an unlisted temperature: a = 3.514 Å (Sov. J. Contemp. Phys. 25, 24, 1990; COD 1539463). The relaxed volume is 7.1% larger."], "notes_on_the_results": {"notes": ["Relaxed TmZn: space group Pm-3m, 2 atoms in the primitive cell, 23.23 Å³ per atom, 8.38 g/cm³", "Neighbours: Tm has 8 Zn at 3.11 Å and 6 Tm at 3.59 Å. Zn has 8 Tm at 3.11 Å [cube]. The shortest Zn–Zn distance is 3.59 Å.", "Formation energy: −0.357 eV per atom, from hcp Tm (space group P6_3/mmc) and hcp Zn (space group P6_3/mmc).", "Magnetism: no moments. No lower state came from starting with parallel or opposed spins. Tm's 4f moment is left out, since its 4f electrons are held in the core.", "Band gap (vdW-DF2): none, so it is a metal. The density of states at the Fermi level, averaged over about 0.1 eV, is 1.23 per eV per atom."]}, "run_times": {"this_calculation": ["The learned potential PET-OMat, first guess at the structure, which DFT may not use (2 atoms): 7 s on 4 vCPUs (Intel Xeon).", "VASP, vdW-DF2 single point, 6 runs (light settings): from 9 s (2 atoms, 864 k-points) to 47 s (4 atoms, 432 k-points, spin-polarised) on 16 vCPUs, summing to 2.6 min.", "The learned potential PET-OMat, finite-difference Hessian to precondition DFT's relaxation, 2 runs (2 atoms): 7 to 8 s each on 4 vCPUs (Intel Xeon).", "VASP, vdW-DF2 relaxation, 2 runs (2 atoms, 3 steps): 21 s (11×11×11 k-mesh) and 39 s (2,916 k-points) on 16 vCPUs (AMD EPYC).", "VASP, vdW-DF2 single point with band energies (2 atoms, 11×11×11 k-mesh, bands at 118 k-points): 18 s on 16 vCPUs (Intel Xeon).", "Together these used 65 vCPU-minutes."]}}